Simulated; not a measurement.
{"formula": "Fe3Rh4", "space_group": "I4/mmm", "property": "electric field gradients and quadrupole couplings", "method": {"name": "r²SCAN", "program": "dft", "known_error": "In our tests on 74 crystals, none a known magnet or with a U, 83 quadrupole couplings lay typically 10% from the measured ones, but small ones can be far off, and in four salts with nearly degenerate d orbitals Fe's Mössbauer splittings were mostly 1.6 to 3 times too large."}, "notes": ["The gradients are for atoms at rest. Vzz is the tensor's principal value of largest size. A site's number counts its element's sites in the structure's order.", "The gradients are those of the magnetic state, whose order, uneven filling of the orbitals or slight distortion can give a site a gradient or an asymmetry that the structure's symmetry forbids. Where it makes a site's atoms differ, the largest is given.", "The remaining notes are on the crystal's structure and ground state.", "r²SCAN puts the magnetic metals Cr, Fe and Co too low in energy beside many of their compounds, so one that has been made can seem unstable, most of all where that element is among its competing phases.", "r²SCAN can give a metal moments that are too large, or that the real one lacks, and can choose the wrong order."], "caution": "Some of these results are doubtful; see the notes after them.", "structure": {"cell": {"a": 2.943, "c": 21.799}, "sites": [["Fe", "2a", 0, 0, 0], ["Fe", "4e", 0, 0, 0.2837], ["Rh", "4e", 0, 0, 0.1506], ["Rh", "4e", 0, 0, 0.4327]], "relaxed_in": "r²SCAN", "starting_structure": "a calculated one from the Alexandria database"}, "values": {"sites": {"Fe1": {"Vzz_1e21_V_per_m2": 0.41, "asymmetry": 0.0, "Vzz_axis": "along c"}, "Fe2": {"Vzz_1e21_V_per_m2": 0.26, "asymmetry": 0.0, "Vzz_axis": "along c"}, "Rh1": {"Vzz_1e21_V_per_m2": 2.65, "asymmetry": 0.0}, "Rh2": {"Vzz_1e21_V_per_m2": 3.45, "asymmetry": 0.0}}}, "ground_state": {"method": "r²SCAN", "program": "dft", "energy_above_hull_meV_per_atom": 101, "magnetic_order": "ferromagnetic"}, "notes_on_the_results": {"notes": ["By Löwdin's projections, Fe1's d orbitals hold 6.42 electrons, and dxy + dx²−y² − (dxz + dyz)/2 − dz² is +0.01, with z along the axis of Vzz; Fe2's d orbitals hold 6.58 electrons, and dxy + dx²−y² − (dxz + dyz)/2 − dz² is 0.00, with z along the axis of Vzz. These counts move charge from anions to cations, so they compare only between sites with like neighbours, and to about 0.03 electron. A positive imbalance makes Vzz more positive, but uneven p orbitals, which aren't counted, often outweigh it.", "At Rh1 and Rh2, a coarser mesh of k-points may change the gradient by up to a quarter, or by 0.04 × 10²¹ V/m² where it is small.", "The remaining notes are on the crystal's structure and ground state.", "The crystal's relaxation moved far from the starting structure.", "The ground state leaves out spin–orbit coupling, which is strong on Rh, and can change or remove the moments, and with them the order and any gap."]}, "run_times": {"this_property": ["r²SCAN single point with electric field gradients, 2 runs (7 atoms, spin-polarised): 37 s (2,048 k-points) and 1.7 min (4,608 k-points) on 16 vCPUs (Intel Xeon).", "r²SCAN single point (7 atoms, 1,152 k-points, spin-polarised): 2.5 min on 4 vCPUs (Intel Xeon).", "Together these used 47 vCPU-minutes."]}}